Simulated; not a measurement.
{"formula": "LiScCl4", "space_group": "P2/m", "property": "effective masses", "method": {"name": "r²SCAN+rVV10 without spin–orbit coupling or phonons, as the bare bands' conductivity masses, averaged over each edge's carriers at 300 K", "program": "The DFT code and BoltzTraP2 26.3.1", "known_error": "In our tests against HSE06 with spin–orbit coupling, r²SCAN's mean masses were 8% off for the electrons of 12 semiconductors and 13% off for the holes of nine, which were mostly too light."}, "notes": ["The layers lie in the ab plane.", "A carrier's mass is the harmonic mean over directions.", "The distance to the next band is the least at one k-point, among the states within 0.1 eV of the edge.", "Values are capped at 50 mₑ. A heavier mass is only rough, and the interpolation's noise can make it far too light.", "The remaining notes are on the crystal's structure and ground state.", "The gap of a halide in r²SCAN+rVV10 is typically 25 to 35% too narrow, by our tests."], "caution": "The crystal's structure or ground state is in some doubt; see the notes after the results.", "values": {"electron_mass_mₑ": 1.9, "electron_masses_by_direction_mₑ": {"along b": 0.66, "at 20° from [10−1]": "over 50", "at 15° from [101]": "over 50"}, "electron_mass_within_layers_mₑ": 1.3, "electron_density_of_states_mass_mₑ": 7.2, "effective_density_of_conduction_states_at_300_K_per_cm3": 4.8e+20, "conduction_bottom_at": "Γ", "distance_to_the_next_conduction_band_eV": 0.88, "hole_mass_mₑ": 2.1, "hole_masses_by_direction_mₑ": {"at 4° from the normal to the ab plane": 1.1, "along b": 3.0, "at 4° from a": 6.1}, "hole_mass_within_layers_mₑ": 4.0, "hole_density_of_states_mass_mₑ": 4.2, "effective_density_of_valence_states_at_300_K_per_cm3": 2.2e+20, "valence_top_at": "Γ", "distance_to_the_next_valence_band_eV": 0.0}, "structure": {"cell": {"a": 6.304, "b": 3.673, "c": 5.805, "beta": 88.65}, "sites": [["Li", "1a", 0, 0, 0], ["Sc", "1e", 0.5, 0.5, 0], ["Cl", "2m", 0.3382, 0, 0.2447], ["Cl", "2n", 0.1812, 0.5, 0.7706]], "relaxed_in": "r²SCAN+rVV10", "starting_structure": "a calculated one from the Alexandria database"}, "ground_state": {"method": "r²SCAN+rVV10", "program": "dft", "energy_above_hull_meV_per_atom": 17, "magnetic_order": "none"}, "notes_on_the_results": {"notes": ["Electrons, whose edge lies at Γ: 0.66 mₑ along b, 69 at 20° from [10−1] and 220 at 15° from [101], with a harmonic mean of 1.95. Within the layers the mass runs from 0.66 mₑ along b to 150 along a, with a harmonic mean of 1.31, or 1.30 with the heavier counted as 50. Their density-of-states mass, with all bands and valleys, is 7.15 mₑ. At the edge's own wavevector, the next band lies 1.01 eV higher. Among the states within 0.1 eV of the edge, that vertical distance falls to about 0.88 eV.", "The remaining notes are on the crystal's structure and ground state.", "The crystal's relaxation moved far from the starting structure."]}, "run_times": {"this_property": ["r²SCAN+rVV10 single point with band energies, 2 runs (6 atoms, 72 k-points): 7 s (bands at 1 k-point) and 10 s (bands at 117 k-points) on 4 vCPUs.", "r²SCAN+rVV10 single point with band energies, 4 runs (6 atoms, 72 k-points): from 3 s (bands at 320 k-points) to 5 s (bands at 253 k-points) on 16 vCPUs (AMD EPYC), summing to 16 s.", "BoltzTraP2, band interpolation and Boltzmann transport (6 atoms, 6 bands, 624 irreducible k-points): 8 s on 4 vCPUs (AMD EPYC).", "Together these used 5.9 vCPU-minutes."]}}